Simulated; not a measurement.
{"material": "AlN with Gd on 8.33% of the cation sites, as a (0001) film at +1% biaxial strain", "series": ["AlN with 4 X on cation sites, in a cell of 48 formula units, as a film at +1% strain: the element X changes", "AlN with 4 Gd on cation sites, in a cell of 48 formula units, as a film: the strain changes", "AlN with n Gd on cation sites, in a cell of 48 formula units, as a film at +1% strain: the number n changes"], "method": "Plane-wave PAW DFT in our DFT code, with static nuclei, in a neutral periodic cell of 48 formula units, Al44Gd4N48. Structures were searched with the learned potential PET-MAD, which also proposed the steps, and relaxed on r²SCAN+rVV10's forces at the k-point (¼, ¼, ¼). Values in r²SCAN, PBEsol and LDA are each relaxed again in that functional, on its own lattice, and HSE06's are single points on the r²SCAN+rVV10 structures. Energies, gaps and charges are taken on four k-points that include Γ, after a search for lower electronic states, which also tries spin in the main method, and in the others if the gap is narrow. A gap is between the last filled and the first empty level there, a defect's included. The smooth cutoff is centred at 570 eV, or 510 eV in HSE06. The film is a bulk cell with no surfaces, whose plane is held at this strain from the same composition's stress-free wurtzite phase (positive is tensile). Its height is free. The cations are in one fixed quasi-random arrangement. The 4f shell of Gd is held in the core. Coordinations are Hoppe's effective ones, with their weighted bond lengths. The layered structure is the wurtzite's own cell, relaxed with each column's mean buckling held at zero, so it needn't be a minimum. Two cells' levels are lined up by the mean electrostatic potential at their N atoms. There is no vibrational, surface or interface energy.", "known_errors": ["The checks against measurements give mean differences, for r²SCAN+rVV10 unless another method is named. Our marks were set beforehand. A value's is in brackets, and changes between compositions or stresses have to be within 50% of their size, with 80% going the right way.", "The lattice constant a, against AlScN and GaScN films: 0.8% off on 13 values (mark 1%); the changes are 31% off; 9 of 9 go the right way. This met our marks.", "The ratio c/a, against AlScN, AlBN, GaScN and ZnMgO films: 0.9% off on 20 values (mark 1.5%); the changes are 33% off; 12 of 12 go the right way. This met our marks.", "The HSE06 gap, against AlScN, AlBN, AlYN and ZnMgO films: 12% off on 13 values (mark 10%); the changes are 39% off; 7 of 8 go the right way. This missed our marks.", "The dopant's share past which rock salt is lower than wurtzite, against where it first appears in films: 33% off on 4 values (mark 25%). This missed our marks. It's 49% against 35 to 40% in AlScN, 37% against 58% in ZnMgO, and 19% against 30% in AlCrN.", "Other dopants weren't checked, nor the effects of vacancies or strain.", "VASP's r²SCAN+rVV10 differs by 1% on 7 energies (of 339 meV per formula unit on average).", "In undoped crystals, on 33 energies (of 350 meV per formula unit on average), the differences from the RPA are 3% for r²SCAN+rVV10, 5% for r²SCAN, 9% for PBEsol, 6% for LDA and 4% for HSE06.", "A doped cell's stress-free phases are searched twice, the second time harder. So a lower form may remain.", "Another quasi-random arrangement of the dopants changed 36 energies between phases by 5% on average, and 27 meV per formula unit at most."], "energy_over_the_wurtzite_phase_meV_per_formula_unit": {"layered hexagonal (held flat)": {"r²SCAN+rVV10": 354.1, "r²SCAN": 359.4, "PBEsol": 314.1, "LDA": 320.2, "HSE06": 351.2, "methods_agree_on_the_sign": "yes"}}, "lowest_of_these": {"r²SCAN+rVV10": "wurtzite", "r²SCAN": "wurtzite", "PBEsol": "wurtzite", "LDA": "wurtzite", "HSE06": "wurtzite"}, "changes": {"from": "AlN with Gd on 8.33% of the cation sites, as a (0001) film at 0% biaxial strain", "the layered hexagonal (held flat) phase's energy over the wurtzite phase's, in meV per formula unit": {"r²SCAN+rVV10": -70.7, "r²SCAN": -68.9, "PBEsol": -69.6, "LDA": -72.8, "HSE06": -69.3, "methods_agree_on_the_sign": "yes"}, "the wurtzite phase's gap, in eV": {"r²SCAN+rVV10": -0.07, "r²SCAN": -0.07, "PBEsol": -0.06, "LDA": -0.06, "HSE06": -0.07, "methods_agree_on_the_sign": "yes"}, "the wurtzite phase's last filled and first empty levels, in eV": {"HSE06": [0.0, -0.07]}}, "phases": {"wurtzite": {"search": "PET-MAD relaxed 17 starts, of which 17 kept this phase, and r²SCAN+rVV10 refined 1.", "r²SCAN+rVV10": {"a_A": 3.2, "c_A": 5.0, "c_over_a": 1.562, "mean_u": 0.3871, "least_and_most_buckling_of_a_column_A": [0.38, 0.63], "volume_per_cation_site_A3": 22.18, "by_element": {"Al": {"coordination": 4.0, "bond_A": 1.909, "bader_charge_e": 2.49}, "Gd": {"coordination": 4.1, "bond_A": 2.232, "bader_charge_e": 1.88}, "N": {"coordination": 3.8, "bond_A": 1.916, "bader_charge_e": -2.44}}, "mean_stress_in_the_plane_GPa": 4.0}, "r²SCAN": {"a_A": 3.204, "c_A": 5.009}, "PBEsol": {"a_A": 3.208, "c_A": 5.001}, "LDA": {"a_A": 3.183, "c_A": 4.961}, "gap_eV": {"r²SCAN+rVV10": 4.0, "r²SCAN": 4.02, "PBEsol": 3.33, "LDA": 3.55, "HSE06": 4.75}}, "layered hexagonal (held flat)": {"r²SCAN+rVV10": {"a_A": 3.2, "c_A": 4.498, "c_over_a": 1.405, "mean_u": 0.5, "least_and_most_buckling_of_a_column_A": [0.0, 0.0], "volume_per_cation_site_A3": 19.95, "by_element": {"Al": {"coordination": 3.6, "bond_A": 1.853, "bader_charge_e": 2.52}, "Gd": {"coordination": 4.5, "bond_A": 2.185, "bader_charge_e": 1.83}, "N": {"coordination": 3.4, "bond_A": 1.857, "bader_charge_e": -2.46}}, "mean_stress_in_the_plane_GPa": -23.2}, "r²SCAN": {"a_A": 3.204, "c_A": 4.517}, "PBEsol": {"a_A": 3.208, "c_A": 4.484}, "LDA": {"a_A": 3.183, "c_A": 4.434}, "gap_eV": {"r²SCAN+rVV10": 2.87, "r²SCAN": 2.92, "PBEsol": 2.42, "LDA": 2.36, "HSE06": 3.59}, "last_filled_and_first_empty_levels'_shifts_from_the_wurtzite_phase_eV": {"HSE06": [1.17, 0.01]}}}, "r²SCAN+rVV10_structure_of_the_wurtzite_phase": {"cell_A": [[9.601, 0.0, 0.0], [0.0, 11.086, 0.0], [0.0, 0.0, 10.001]], "fractional_positions": {"Al": "0.9985 0.0029 0.0003; 0.1644 0.2506 0.9989; 0.0014 0.1667 0.2508; 0.1552 0.4143 0.2454; 0.9927 0.9991 0.5009; 0.1587 0.2525 0.4999; 0.9996 0.1671 0.7494; 0.1606 0.4189 0.7559; 0.9977 0.5010 0.0001; 0.1636 0.7496 0.0010; 0.0035 0.6679 0.2505; 0.1572 0.9158 0.2443; 0.9920 0.4976 0.5016; 0.1574 0.7550 0.5007; 0.0011 0.6654 0.7501; 0.1614 0.9161 0.7585; 0.3319 0.0004 0.0024; 0.5009 0.2459 0.0076; 0.3290 0.1738 0.2459; 0.5092 0.4059 0.2478; 0.5079 0.2431 0.4935; 0.3306 0.1595 0.7557; 0.3306 0.5023 0.0109; 0.4945 0.7536 0.9935; 0.3275 0.6820 0.2475; 0.5027 0.9207 0.2434; 0.5070 0.7547 0.5087; 0.3255 0.6724 0.7544; 0.5011 0.9174 0.7575; 0.6695 0.0006 0.9993; 0.8344 0.2487 0.0000; 0.6715 0.1625 0.2497; 0.8372 0.4092 0.2514; 0.6760 0.9960 0.4996; 0.8335 0.2480 0.4996; 0.6687 0.1575 0.7483; 0.8400 0.4153 0.7520; 0.6704 0.4944 0.0026; 0.8410 0.7544 0.9961; 0.8402 0.9215 0.2497; 0.6807 0.4984 0.5056; 0.8362 0.7507 0.5078; 0.6731 0.6701 0.7522; 0.8364 0.9175 0.7513", "Gd": "0.3332 0.9993 0.4900; 0.4992 0.4100 0.7471; 0.3291 0.5037 0.4771; 0.6662 0.6701 0.2438", "N": "0.9998 0.0062 0.1892; 0.1629 0.2513 0.1875; 0.9983 0.1630 0.4436; 0.1347 0.4064 0.4314; 0.0003 0.0017 0.6934; 0.1676 0.2509 0.6946; 0.9999 0.1674 0.9400; 0.1654 0.4176 0.9487; 0.9951 0.5025 0.1898; 0.1623 0.7505 0.1893; 0.9977 0.6626 0.4442; 0.1370 0.9092 0.4314; 0.9997 0.4992 0.6935; 0.1619 0.7547 0.6934; 0.0012 0.6653 0.9398; 0.1635 0.9165 0.9496; 0.3295 0.0040 0.2012; 0.5025 0.2416 0.1952; 0.3299 0.1953 0.4321; 0.5302 0.4055 0.4441; 0.3289 0.9939 0.7157; 0.4986 0.2170 0.6809; 0.3328 0.1681 0.9472; 0.4965 0.4152 0.9699; 0.3327 0.5028 0.2098; 0.4764 0.7653 0.1773; 0.3337 0.7027 0.4366; 0.5298 0.9069 0.4309; 0.3095 0.5129 0.7006; 0.4991 0.7508 0.7017; 0.3296 0.6671 0.9451; 0.5016 0.9207 0.9459; 0.6714 0.9993 0.1887; 0.8367 0.2457 0.1919; 0.6729 0.1595 0.4400; 0.8349 0.4126 0.4421; 0.6697 0.9935 0.6925; 0.8317 0.2487 0.6920; 0.6669 0.1671 0.9411; 0.8354 0.4138 0.9419; 0.6729 0.4768 0.1880; 0.8590 0.7643 0.1834; 0.6694 0.6649 0.4680; 0.8352 0.9134 0.4423; 0.6909 0.5093 0.6941; 0.8387 0.7535 0.6984; 0.6682 0.6668 0.9511; 0.8347 0.9197 0.9404"}}, "run_times": ["one phase's search with PET-MAD, and its r²SCAN+rVV10 relaxations in our DFT code (96 atoms): 149 s on 4 vCPUs (AMD EPYC).", "one phase's search with PET-MAD, and its r²SCAN+rVV10 relaxations in our DFT code (96 atoms): 120 s on 8 vCPUs (AMD EPYC).", "one phase's r²SCAN+rVV10 relaxations in our DFT code as a clamped film, with starts and steps from PET-MAD (96 atoms): 116 s on 8 vCPUs (AMD EPYC).", "one route's r²SCAN+rVV10 relaxations and elastic bands in our DFT code, with starts and steps from PET-MAD (96 atoms): 767 s on 8 vCPUs (AMD EPYC).", "r²SCAN+rVV10 single points in our DFT code, with a search for lower electronic states and Bader charges (96 atoms): 818 s on 8 vCPUs (Intel Xeon).", "the phases, bands and saddle relaxed again in r²SCAN, in our DFT code, with steps from PET-MAD (96 atoms): 680 s on 8 vCPUs (Intel Xeon).", "r²SCAN single points in our DFT code, with a search for lower electronic states (96 atoms): 240 s on 8 vCPUs (AMD EPYC).", "the phases, bands and saddle relaxed again in PBEsol, in our DFT code, with steps from PET-MAD (96 atoms): 286 s on 8 vCPUs (AMD EPYC).", "PBEsol single points in our DFT code, with a search for lower electronic states (96 atoms): 86 s on 8 vCPUs (AMD EPYC).", "the phases, bands and saddle relaxed again in LDA, in our DFT code, with steps from PET-MAD (96 atoms): 288 s on 8 vCPUs (AMD EPYC).", "LDA single points in our DFT code, with a search for lower electronic states (96 atoms): 175 s on 8 vCPUs (AMD EPYC).", "HSE06 single points in our DFT code, with a search for lower electronic states (96 atoms): 2,004 s on 16 vCPUs (Intel Xeon)."]}